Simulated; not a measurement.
{"subject": "A step of wet etching: the Si–C bond of Si(OH)F₂–CH₃, attacked in water by HF₂⁻, with 3 further water molecules", "context": "The cluster is a free molecule that stands for one site of a low-k organosilicate, with no lattice to hold it. The etchant is met in buffered and dilute HF. Clusters and etchants are crossed systematically, so this needn't be a workable etch, and one step's rate isn't a film's etch rate.", "cluster_smiles": "O[Si:1](F)(F)[CH3:2]", "etchant_smiles": "[F-:3].F", "numbered_atoms": "1 is the centre, 2 leaves it, and 3 or an atom like it attacks. Protons on N, O, S and halogens are free to move, so the names are of the starting forms.", "total_charge": -1, "method": {"search": "A learned potential (OrbMol-v2), with a correction for the solvent that we fitted to DFT, searched at random for the complexes, intermediates and saddles, with protons passing directly or by way of the other molecules. It kept only paths on which the named etchant breaks the named bond, though a water may bind the centre too, and which leave the cluster's other bonds whole. So an attack by another of the molecules, on another bond or on a capping group may be faster. Most of that search ran on a quicker network that we taught to copy the potential, which then refined the lowest. All structures are closed shells, so no path by way of radicals, or of the solid's own electrons and holes, was searched.", "structures_and_vibrations": "B3LYP-D4 in PySCF, in a C-PCM continuum of water with SMD's radii (but at least 2 Å for metals), then converged the lowest candidates, followed each saddle downhill to both its ends by relaxations in short steps, and gave the vibrations, by differences of its forces. Its basis is def2-SVP on H to F, and def2-TZVP on heavier atoms without the main groups' f functions, with diffuse functions on N, chalcogens and halogens. Every structure, vibration and energy here is from DFT or beyond. ", "energies": "Final energies are single points by PySCF, in the def2-TZVPD basis with density fitting, in SMD's continuum of water at 25 °C, with SMD18's radii for Br and I and at least 2 Å for each metal. Elements past Kr have def2's scalar-relativistic core potentials, and there is no other relativity, no spin–orbit coupling and no counterpoise correction. The second continuum is C-PCM, with 1.2 times the van der Waals radii (1.32 Å for H, and at least 2.4 Å for metals) and no surface tensions. The values in a vacuum are on the same structures. There most ions with two or more negative charges don't bind their last electrons, which only the basis holds in. CCSD(T) is a composite estimate of its basis limit in a vacuum, with ωB97M-V's solvation energy added: Hartree–Fock in quadruple zeta, MP2's correlation extrapolated from triple and quadruple zeta (both by PySCF), and Psi4's DLPNO-CCSD(T) less its local MP2 in triple zeta, with its normal cut-offs, but for a tight one on pairs and looser ones on triples. The bases are jun-cc-pV(n+d)Z for H, B to F and Al to Cl, cc-pwCVnZ for the d block, and aug-cc-pwCVnZ less its highest diffuse shell for the heavier p block, with core potentials from Cu on. The d block's outer cores and the heavier p block's d shells are correlated, and other cores are frozen. On 14 small reactions of ours, the local approximation was 0.014 eV (0.6% of their mean size) from canonical CCSD(T) on average, and at most 0.04 eV (3%), and bound every complex a little too weakly.", "charges_and_bond_orders": "Charges, Wiberg's bond orders (both in intrinsic atomic orbitals) and frontier levels are ωB97M-V's in SMD. Atoms are numbered by their lines in that point's own structure, and angles are in degrees.", "free_energies": "A free energy adds to each method's energy the zero-point and thermal terms of a rigid rotor and harmonic oscillator, with Grimme's free-rotor entropy for soft modes, at 1 mol/L. Each state is the lowest arrangement that was found for it, with no symmetry number or entropy of conformers, so values are for one bond. Changes of conformer and of hydrogen bonds, the moves of protons away from an intermediate's centre or within the reactants' and products' complexes, and a metal's uptake of water are all taken to be fast.", "barriers_and_rates": "The barrier is the largest rise in free energy along the path, from the separate reactants, their complex, or any intermediate that is reached before that rise's top. B3LYP-D4, with estimated thermal terms, judges which minima off the path are so reached. But where such a minimum seemed deep enough to raise the barrier, and its way in lay within about 30 kJ/mol of that top, ωB97M-V at 25 °C settles it for all methods. Every method's barrier is along the path that is lowest by ωB97M-V, which needn't be its own lowest. Rates are Eyring's, with no tunnelling or recrossing. The continuum is that of pure water at 25 °C at every temperature, which is a rough stand-in for a hot or concentrated bath, and its own entropy is counted in the energy. Bringing molecules together costs a gas's entropy here, so a barrier from the separate reactants probably grows too fast with temperature, by roughly 15 kJ/mol in 100 K, and these rates give no reliable activation energy."}, "known_errors": "These calculations missed their check against measurements, in every method. On 31 measured rates of molecules in water, ωB97M-V's barriers are 13 kJ/mol (17%) off on average, which is over a hundredfold in rate. It orders 49 of 53 clearly different pairs of molecules' rates rightly, but its differences are about as far off as the measured ones are large. Against 19 etch rates of Si, Ge and their compounds, each taken as one site's barrier, it's 27 kJ/mol (30%) off, and orders only 16 of 21 clear pairs rightly, so it doesn't predict selectivities. Its 22 activation energies are 30 kJ/mol (51%) too low on average. No molecule tested an oxidation, fluoride's attack on Si, or any bond of Si or Ge but Si–O, and nothing tested HfO₂, ZrO₂, a low-k film or any III–V compound but AlN. In our own tests, three new searches in place of the one, with an earlier and less thorough way of following them up, moved 102 barriers by 4 kJ/mol (6%) on average, 13 of them by over 10, and by at most 26. Converging and vibrating the structures again in a triple-zeta basis on every atom moved 21 smaller cases' barriers by 1.2 kJ/mol (1.4%) on average, and by at most 4. The forces leave out the grid's response. Adding it, on a finer grid, moved 34 structures' free energies by 0.3 kJ/mol on average (0.4% of a typical barrier), and by at most 3.", "separate_reactants": {"about": "The zero of every level is the cluster alone at 1 mol/L, and the etchant together with its waters at 1 mol/L, each in the continuum. The etchant's waters are arranged as in a further search, for forms with fewer hydrogen bonds, whose softer vibrations lower the free energy. ", "cluster": {"centre": "Si2", "centre's_charge": 1.98, "centre's_neighbours": [{"atoms": "Si2–C1", "group": "CH₃, which leaves", "length_ang": 1.822, "bond_order": 0.84, "charge": -0.96}, {"atoms": "Si2–O3", "group": "OH", "length_ang": 1.622, "bond_order": 0.8, "charge": -0.91, "hydrogen_bonds_accepted": 0, "angle_from_the_leaving_atom": 112}, {"atoms": "Si2–F4", "group": "F", "length_ang": 1.613, "bond_order": 0.63, "charge": -0.59, "hydrogen_bonds_accepted": 0, "angle_from_the_leaving_atom": 112}, {"atoms": "Si2–F5", "group": "F", "length_ang": 1.613, "bond_order": 0.63, "charge": -0.59, "hydrogen_bonds_accepted": 0, "angle_from_the_leaving_atom": 112}], "highest_filled_eV": -12.235, "lowest_empty_eV": 0.772}, "etchant_with_its_waters": {"molecules": "HF₂⁻ + 3 H₂O", "highest_filled_eV": -11.33, "imaginary_modes_counted_as_real_per_cm": ["52i"]}}, "mechanism": "associative: the centre takes a new group, and the bond breaks afterwards", "lowest_path_found": [{"point": "the reactants' complex", "molecules": "SiCH₄OF₂ + HF₂⁻ + 3 H₂O", "free_energy_at_25_C_kJ_per_mol": {"ωB97M-V": 31.4, "PBE0-D3(BJ)": 23.6, "r²SCAN-D4": 19.9, "LC-ωPBE-D3(BJ)": 33.3, "CCSD(T)": 37.6, "ωB97M-V in C-PCM": 24.1}, "energy_without_thermal_terms_by_ωB97M-V_kJ_per_mol": -37.2, "centre": "Si2", "centre's_charge": 1.95, "centre's_neighbours": [{"atoms": "Si2–C5", "group": "CH₃, which leaves", "length_ang": 1.826, "bond_order": 0.83, "charge": -0.95}, {"atoms": "Si2–O1", "group": "OH", "length_ang": 1.604, "bond_order": 0.86, "charge": -0.94, "hydrogen_bonds_accepted": 0, "angle_from_the_leaving_atom": 114}, {"atoms": "Si2–F3", "group": "F", "length_ang": 1.626, "bond_order": 0.6, "charge": -0.58, "hydrogen_bonds_accepted": 1, "angle_from_the_leaving_atom": 110}, {"atoms": "Si2–F4", "group": "F", "length_ang": 1.617, "bond_order": 0.62, "charge": -0.59, "hydrogen_bonds_accepted": 0, "angle_from_the_leaving_atom": 111}]}, {"point": "saddle 1", "what": "Between the two ends of its descents, Si2–F7 forms.", "unstable_mode_per_cm": "129i", "that_mode_mostly_changes": ["Si2–F7"], "free_energy_at_25_C_kJ_per_mol": {"ωB97M-V": 39.5, "PBE0-D3(BJ)": 43.8, "r²SCAN-D4": 34.3, "LC-ωPBE-D3(BJ)": 49.7, "CCSD(T)": 45.8, "ωB97M-V in C-PCM": 35.7}, "energy_without_thermal_terms_by_ωB97M-V_kJ_per_mol": -34.6, "centre": "Si2", "centre's_charge": 1.91, "centre's_neighbours": [{"atoms": "Si2–C5", "group": "CH₃, which leaves", "length_ang": 1.85, "bond_order": 0.8, "charge": -0.94}, {"atoms": "Si2–O1", "group": "OH", "length_ang": 1.63, "bond_order": 0.8, "charge": -0.93, "hydrogen_bonds_accepted": 0, "angle_from_the_leaving_atom": 123}, {"atoms": "Si2–F3", "group": "F", "length_ang": 1.664, "bond_order": 0.55, "charge": -0.63, "hydrogen_bonds_accepted": 0, "angle_from_the_leaving_atom": 101}, {"atoms": "Si2–F4", "group": "F", "length_ang": 1.631, "bond_order": 0.61, "charge": -0.6, "hydrogen_bonds_accepted": 0, "angle_from_the_leaving_atom": 117}, {"atoms": "Si2–F7", "group": "F", "length_ang": 2.174, "bond_order": 0.21, "charge": -0.59, "hydrogen_bonds_accepted": 2, "angle_from_the_leaving_atom": 83}]}, {"point": "intermediate 1", "what": "an adduct", "molecules": "SiCH₄OF₃⁻ + HF + 3 H₂O", "free_energy_at_25_C_kJ_per_mol": {"ωB97M-V": 25.0, "PBE0-D3(BJ)": 27.4, "r²SCAN-D4": 18.1, "LC-ωPBE-D3(BJ)": 32.2, "CCSD(T)": 29.3, "ωB97M-V in C-PCM": 23.3}, "energy_without_thermal_terms_by_ωB97M-V_kJ_per_mol": -52.5, "centre": "Si2", "centre's_charge": 1.9, "centre's_neighbours": [{"atoms": "Si2–C5", "group": "CH₃, which leaves", "length_ang": 1.863, "bond_order": 0.78, "charge": -0.93}, {"atoms": "Si2–O1", "group": "OH", "length_ang": 1.688, "bond_order": 0.69, "charge": -0.88, "hydrogen_bonds_accepted": 1, "angle_from_the_leaving_atom": 123}, {"atoms": "Si2–F3", "group": "F", "length_ang": 1.651, "bond_order": 0.59, "charge": -0.61, "hydrogen_bonds_accepted": 0, "angle_from_the_leaving_atom": 119}, {"atoms": "Si2–F4", "group": "F", "length_ang": 1.757, "bond_order": 0.46, "charge": -0.64, "hydrogen_bonds_accepted": 1, "angle_from_the_leaving_atom": 92}, {"atoms": "Si2–F7", "group": "F", "length_ang": 1.741, "bond_order": 0.46, "charge": -0.63, "hydrogen_bonds_accepted": 1, "angle_from_the_leaving_atom": 95}]}, {"point": "saddle 2", "what": "Between the two ends of its descents, Si2–F7 forms and H15 moves from F7 to O9.", "unstable_mode_per_cm": "209i", "that_mode_mostly_changes": ["O9–H15", "F7–H15", "Si2–F7"], "free_energy_at_25_C_kJ_per_mol": {"ωB97M-V": 80.8, "PBE0-D3(BJ)": 87.9, "r²SCAN-D4": 70.2, "LC-ωPBE-D3(BJ)": 92.0, "CCSD(T)": 92.6, "ωB97M-V in C-PCM": 78.8}, "energy_without_thermal_terms_by_ωB97M-V_kJ_per_mol": -0.7, "centre": "Si2", "centre's_charge": 1.87, "centre's_neighbours": [{"atoms": "Si2–C5", "group": "CH₃, which leaves", "length_ang": 1.904, "bond_order": 0.73, "charge": -0.93}, {"atoms": "Si2–O1", "group": "OH", "length_ang": 1.757, "bond_order": 0.58, "charge": -0.89, "hydrogen_bonds_accepted": 1, "angle_from_the_leaving_atom": 95}, {"atoms": "Si2–F3", "group": "F", "length_ang": 1.684, "bond_order": 0.52, "charge": -0.65, "hydrogen_bonds_accepted": 0, "angle_from_the_leaving_atom": 99}, {"atoms": "Si2–F4", "group": "F", "length_ang": 1.722, "bond_order": 0.49, "charge": -0.61, "hydrogen_bonds_accepted": 1, "angle_from_the_leaving_atom": 169}, {"atoms": "Si2–F6", "group": "F", "length_ang": 1.712, "bond_order": 0.51, "charge": -0.65, "hydrogen_bonds_accepted": 0, "angle_from_the_leaving_atom": 92}, {"atoms": "Si2–F7", "group": "F", "length_ang": 2.242, "bond_order": 0.19, "charge": -0.58, "hydrogen_bonds_accepted": 1, "angle_from_the_leaving_atom": 87}], "other_changing_bonds": [{"atoms": "F7–H15", "length_ang": 1.145, "bond_order": 0.4}, {"atoms": "O9–H15", "length_ang": 1.206, "bond_order": 0.42}]}, {"point": "intermediate 2", "what": "an adduct", "molecules": "SiCH₄OF₄²⁻ + H₃O⁺ + 2 H₂O", "free_energy_at_25_C_kJ_per_mol": {"ωB97M-V": 77.0, "PBE0-D3(BJ)": 84.2, "r²SCAN-D4": 65.2, "LC-ωPBE-D3(BJ)": 87.3, "CCSD(T)": 90.7, "ωB97M-V in C-PCM": 79.3}, "energy_without_thermal_terms_by_ωB97M-V_kJ_per_mol": -10.7, "centre": "Si2", "centre's_charge": 1.86, "centre's_neighbours": [{"atoms": "Si2–C5", "group": "CH₃, which leaves", "length_ang": 1.916, "bond_order": 0.71, "charge": -0.91}, {"atoms": "Si2–O1", "group": "OH", "length_ang": 1.788, "bond_order": 0.56, "charge": -0.88, "hydrogen_bonds_accepted": 1, "angle_from_the_leaving_atom": 175}, {"atoms": "Si2–F3", "group": "F", "length_ang": 1.737, "bond_order": 0.48, "charge": -0.67, "hydrogen_bonds_accepted": 0, "angle_from_the_leaving_atom": 94}, {"atoms": "Si2–F4", "group": "F", "length_ang": 1.731, "bond_order": 0.48, "charge": -0.67, "hydrogen_bonds_accepted": 0, "angle_from_the_leaving_atom": 94}, {"atoms": "Si2–F6", "group": "F", "length_ang": 1.841, "bond_order": 0.38, "charge": -0.61, "hydrogen_bonds_accepted": 1, "angle_from_the_leaving_atom": 88}, {"atoms": "Si2–F7", "group": "F", "length_ang": 1.765, "bond_order": 0.44, "charge": -0.63, "hydrogen_bonds_accepted": 1, "angle_from_the_leaving_atom": 92}]}, {"point": "saddle 3", "what": "Between the two ends of its descents, H11 moves from O9 to O1, H18 moves from O10 to O9 and H20 moves from O8 to O10.", "unstable_mode_per_cm": "512i", "that_mode_mostly_changes": ["O10–H20", "O8–H20"], "free_energy_at_25_C_kJ_per_mol": {"ωB97M-V": 84.4, "PBE0-D3(BJ)": 89.6, "r²SCAN-D4": 70.8, "LC-ωPBE-D3(BJ)": 91.0, "CCSD(T)": 101.0, "ωB97M-V in C-PCM": 90.0}, "energy_without_thermal_terms_by_ωB97M-V_kJ_per_mol": 5.9, "centre": "Si2", "centre's_charge": 1.87, "centre's_neighbours": [{"atoms": "Si2–C5", "group": "CH₃, which leaves", "length_ang": 1.917, "bond_order": 0.69, "charge": -0.93}, {"atoms": "Si2–O1", "group": "OH", "length_ang": 1.795, "bond_order": 0.53, "charge": -0.9, "hydrogen_bonds_accepted": 1, "angle_from_the_leaving_atom": 92}, {"atoms": "Si2–F3", "group": "F", "length_ang": 1.742, "bond_order": 0.49, "charge": -0.66, "hydrogen_bonds_accepted": 0, "angle_from_the_leaving_atom": 178}, {"atoms": "Si2–F4", "group": "F", "length_ang": 1.739, "bond_order": 0.48, "charge": -0.67, "hydrogen_bonds_accepted": 0, "angle_from_the_leaving_atom": 93}, {"atoms": "Si2–F6", "group": "F", "length_ang": 1.734, "bond_order": 0.48, "charge": -0.67, "hydrogen_bonds_accepted": 0, "angle_from_the_leaving_atom": 93}, {"atoms": "Si2–F7", "group": "F", "length_ang": 1.835, "bond_order": 0.39, "charge": -0.61, "hydrogen_bonds_accepted": 1, "angle_from_the_leaving_atom": 92}], "other_changing_bonds": [{"atoms": "O8–H20", "length_ang": 1.189, "bond_order": 0.44}, {"atoms": "O9–H18", "length_ang": 1.544, "bond_order": 0.19}, {"atoms": "O10–H18", "length_ang": 1.027, "bond_order": 0.65}, {"atoms": "O10–H20", "length_ang": 1.229, "bond_order": 0.4}]}, {"point": "intermediate 3", "what": "an adduct", "molecules": "SiCH₅OF₄⁻ + 3 H₂O", "free_energy_at_25_C_kJ_per_mol": {"ωB97M-V": 24.8, "PBE0-D3(BJ)": 38.8, "r²SCAN-D4": 22.5, "LC-ωPBE-D3(BJ)": 39.5, "CCSD(T)": 31.2, "ωB97M-V in C-PCM": 23.0}, "energy_without_thermal_terms_by_ωB97M-V_kJ_per_mol": -59.3, "centre": "Si2", "centre's_charge": 1.89, "centre's_neighbours": [{"atoms": "Si2–C5", "group": "CH₃, which leaves", "length_ang": 1.892, "bond_order": 0.73, "charge": -0.93}, {"atoms": "Si2–O1", "group": "OH₂", "length_ang": 2.046, "bond_order": 0.33, "charge": -0.7, "hydrogen_bonds_accepted": 0, "angle_from_the_leaving_atom": 179}, {"atoms": "Si2–F3", "group": "F", "length_ang": 1.735, "bond_order": 0.47, "charge": -0.62, "hydrogen_bonds_accepted": 1, "angle_from_the_leaving_atom": 96}, {"atoms": "Si2–F4", "group": "F", "length_ang": 1.728, "bond_order": 0.47, "charge": -0.62, "hydrogen_bonds_accepted": 1, "angle_from_the_leaving_atom": 97}, {"atoms": "Si2–F6", "group": "F", "length_ang": 1.703, "bond_order": 0.51, "charge": -0.66, "hydrogen_bonds_accepted": 0, "angle_from_the_leaving_atom": 96}, {"atoms": "Si2–F7", "group": "F", "length_ang": 1.708, "bond_order": 0.5, "charge": -0.65, "hydrogen_bonds_accepted": 0, "angle_from_the_leaving_atom": 98}]}, {"point": "saddle 4", "what": "Between the two ends of its descents, Si2–C5 breaks and H11 moves from O1 to C5.", "unstable_mode_per_cm": "1509i", "that_mode_mostly_changes": ["C5–H11", "O1–H11"], "free_energy_at_25_C_kJ_per_mol": {"ωB97M-V": 131.9, "PBE0-D3(BJ)": 134.7, "r²SCAN-D4": 114.4, "LC-ωPBE-D3(BJ)": 142.5, "CCSD(T)": 141.1, "ωB97M-V in C-PCM": 129.9}, "energy_without_thermal_terms_by_ωB97M-V_kJ_per_mol": 56.4, "centre": "Si2", "centre's_charge": 1.97, "centre's_neighbours": [{"atoms": "Si2–C5", "group": "CH₃, which leaves", "length_ang": 2.158, "bond_order": 0.37, "charge": -0.91}, {"atoms": "Si2–O1", "group": "OH₂", "length_ang": 1.824, "bond_order": 0.45, "charge": -0.84, "hydrogen_bonds_accepted": 0, "angle_from_the_leaving_atom": 80}, {"atoms": "Si2–F3", "group": "F", "length_ang": 1.711, "bond_order": 0.49, "charge": -0.62, "hydrogen_bonds_accepted": 1, "angle_from_the_leaving_atom": 89}, {"atoms": "Si2–F4", "group": "F", "length_ang": 1.686, "bond_order": 0.52, "charge": -0.65, "hydrogen_bonds_accepted": 0, "angle_from_the_leaving_atom": 90}, {"atoms": "Si2–F6", "group": "F", "length_ang": 1.692, "bond_order": 0.52, "charge": -0.6, "hydrogen_bonds_accepted": 1, "angle_from_the_leaving_atom": 175}, {"atoms": "Si2–F7", "group": "F", "length_ang": 1.674, "bond_order": 0.54, "charge": -0.63, "hydrogen_bonds_accepted": 0, "angle_from_the_leaving_atom": 90}], "other_changing_bonds": [{"atoms": "O1–H11", "length_ang": 1.239, "bond_order": 0.38}, {"atoms": "C5–H11", "length_ang": 1.404, "bond_order": 0.37}]}, {"point": "the products' complex", "molecules": "SiHOF₄⁻ + CH₄ + 3 H₂O", "free_energy_at_25_C_kJ_per_mol": {"ωB97M-V": -95.0, "PBE0-D3(BJ)": -83.2, "r²SCAN-D4": -101.2, "LC-ωPBE-D3(BJ)": -82.3, "CCSD(T)": -97.8, "ωB97M-V in C-PCM": -102.1}, "energy_without_thermal_terms_by_ωB97M-V_kJ_per_mol": -167.1, "centre": "Si2", "centre's_charge": 2.04, "centre's_neighbours": [{"atoms": "Si2–C5", "group": "CH₄, which leaves", "length_ang": 4.074, "bond_order": 0, "charge": -0.67}, {"atoms": "Si2–O1", "group": "OH", "length_ang": 1.655, "bond_order": 0.71, "charge": -0.9, "hydrogen_bonds_accepted": 1}, {"atoms": "Si2–F3", "group": "F", "length_ang": 1.7, "bond_order": 0.51, "charge": -0.66, "hydrogen_bonds_accepted": 0}, {"atoms": "Si2–F4", "group": "F", "length_ang": 1.642, "bond_order": 0.59, "charge": -0.61, "hydrogen_bonds_accepted": 0}, {"atoms": "Si2–F6", "group": "F", "length_ang": 1.642, "bond_order": 0.59, "charge": -0.61, "hydrogen_bonds_accepted": 0}, {"atoms": "Si2–F7", "group": "F", "length_ang": 1.693, "bond_order": 0.52, "charge": -0.65, "hydrogen_bonds_accepted": 0}]}], "barrier": {"at_25_C_kJ_per_mol": {"ωB97M-V": 131.9, "PBE0-D3(BJ)": 134.7, "r²SCAN-D4": 114.4, "LC-ωPBE-D3(BJ)": 142.5, "CCSD(T)": 141.1, "ωB97M-V in C-PCM": 129.9}, "range_over_the_methods_kJ_per_mol": 28.1, "that_range_as_percent_of_ωB97M-V's_barrier": 21, "by_ωB97M-V_it_runs": "from the separate reactants to saddle 4", "its_parts_by_ωB97M-V_kJ_per_mol": {"energy_in_a_vacuum": 31.1, "the_continuum": 25.4, "zero_point_energy": 10.3, "thermal_enthalpy": -7.7, "minus_T_times_entropy": 73.0}, "the_same_rise_by_the_structures'_B3LYP-D4_kJ_per_mol": 163.2}, "rates": [{"celsius": 25, "barrier_by_ωB97M-V_kJ_per_mol": 131.9, "log10_of_the_rate_per_second_with_1_mol_per_L_of_etchant": {"ωB97M-V": -10.3, "PBE0-D3(BJ)": -10.8, "r²SCAN-D4": -7.2, "LC-ωPBE-D3(BJ)": -12.2, "CCSD(T)": -11.9, "ωB97M-V in C-PCM": -10.0}, "log10_of_the_dilute_rate_constant_from_the_separate_reactants_by_ωB97M-V_L_per_mol_s": -10.3}, {"celsius": 80, "barrier_by_ωB97M-V_kJ_per_mol": 144.5, "log10_of_the_rate_per_second_with_1_mol_per_L_of_etchant": {"ωB97M-V": -8.5, "PBE0-D3(BJ)": -8.9, "r²SCAN-D4": -5.9, "LC-ωPBE-D3(BJ)": -10.1, "CCSD(T)": -9.8, "ωB97M-V in C-PCM": -8.2}}], "another_path": {"mechanism": "associative: the centre takes a new group, and the bond breaks afterwards", "points": ["the reactants' complex", "saddle 1", "intermediate 1", {"point": "saddle 5", "what": "Between the two ends of its descents, Si2–C5 breaks and H11 moves from F6 to C5.", "unstable_mode_per_cm": "908i", "that_mode_mostly_changes": ["F6–H11", "C5–H11"], "free_energy_at_25_C_kJ_per_mol": {"ωB97M-V": 147.4, "PBE0-D3(BJ)": 147.0, "r²SCAN-D4": 127.0, "LC-ωPBE-D3(BJ)": 154.0, "CCSD(T)": 157.3, "ωB97M-V in C-PCM": 147.2}, "energy_without_thermal_terms_by_ωB97M-V_kJ_per_mol": 72.3, "centre": "Si2", "centre's_charge": 1.98, "centre's_neighbours": [{"atoms": "Si2–C5", "group": "CH₄, which leaves", "length_ang": 2.073, "bond_order": 0.41, "charge": -0.86}, {"atoms": "Si2–O1", "group": "OH", "length_ang": 1.647, "bond_order": 0.76, "charge": -0.9, "hydrogen_bonds_accepted": 1, "angle_from_the_leaving_atom": 135}, {"atoms": "Si2–F3", "group": "F", "length_ang": 1.672, "bond_order": 0.53, "charge": -0.63, "hydrogen_bonds_accepted": 0, "angle_from_the_leaving_atom": 85}, {"atoms": "Si2–F4", "group": "F", "length_ang": 1.638, "bond_order": 0.6, "charge": -0.6, "hydrogen_bonds_accepted": 0, "angle_from_the_leaving_atom": 111}, {"atoms": "Si2–F7", "group": "F", "length_ang": 1.678, "bond_order": 0.53, "charge": -0.63, "hydrogen_bonds_accepted": 0, "angle_from_the_leaving_atom": 85}], "other_changing_bonds": [{"atoms": "C5–H11", "length_ang": 1.294, "bond_order": 0.5}, {"atoms": "F6–H11", "length_ang": 1.288, "bond_order": 0.28}]}, "the products' complex"], "barrier_at_25_C_kJ_per_mol": {"ωB97M-V": 147.4, "PBE0-D3(BJ)": 147.0, "r²SCAN-D4": 127.0, "LC-ωPBE-D3(BJ)": 154.0, "CCSD(T)": 157.3, "ωB97M-V in C-PCM": 147.2}}, "net_reaction": {"about": "That bond's reaction with the neutral reagent, between separate molecules in the continuum with no explicit water, each at 1 mol/L but for water, which is pure. Against eight measured equilibria, ωB97M-V's net reactions are 28 kJ/mol (109%) too favourable for the four in which HF replaces a borate's OH, and 6 (47%) off on average for the rest. Against the NBS tables (Wagman et al., J. Phys. Chem. Ref. Data 11, Suppl. 2, 1982), ωB97M-V in SMD hydrates a lone HF 14 kJ/mol (43%) too weakly, and a water 4 kJ/mol (16%) too strongly, which by itself makes the side with HF too high.", "smiles": "C[Si](O)(F)F + F >> C + O[Si](F)(F)F", "free_energy_at_25_C_kJ_per_mol": {"ωB97M-V": -107.9, "PBE0-D3(BJ)": -101.8, "r²SCAN-D4": -116.0, "LC-ωPBE-D3(BJ)": -101.0, "CCSD(T)": -113.1, "ωB97M-V in C-PCM": -114.1}, "energy_without_thermal_terms_by_ωB97M-V_kJ_per_mol": -106.5}, "other_saddles_or_held_points": {"about": "These are the structures' own B3LYP-D4 energies, with no thermal terms, above the reactants' complex. None is on the paths above.", "list": [{"between": ["intermediate 1", "a side reaction's product"], "is_a_saddle": true, "energy_kJ_per_mol": 68.1, "changing_bonds_ang": ["Si–F 2.20", "F–H 1.24", "O–H 1.13"]}, {"between": ["the reactants' complex", "an adduct"], "is_a_saddle": true, "energy_kJ_per_mol": 89.0, "changing_bonds_ang": ["O–H 1.33", "Si–F 2.50", "Si–O 1.95", "F–H 1.05"]}, {"between": ["the products' complex", "an adduct"], "is_a_saddle": true, "energy_kJ_per_mol": 168.0, "changing_bonds_ang": ["O–H 1.24", "Si–C 2.16", "C–H 1.40", "F–H 1.20", "O–H 1.16"]}]}, "starts_in_the_search": 7472, "doubts": ["Some of these results are doubtful; see the notes after them."], "series": ["Si–CH₃, with OH or F on the centre, in which what changes is the number of F groups on the centre", "Si(OH)F₂–CH₃ with each etchant"], "structures_ang": {"the separate cluster": ["C -0.295 -0.477 1.139", "Si 0.006 0.411 -0.424", "O 0.866 -0.481 -1.469", "F 0.760 1.815 -0.174", "F -1.375 0.869 -1.122", "H -0.881 0.151 1.828", "H 0.661 -0.735 1.622", "H -0.852 -1.408 0.948", "H 1.111 -0.146 -2.347"], "the reactants' complex": ["O 0.617 -0.821 -1.615", "Si 0.783 0.768 -1.480", "F 1.482 1.133 -0.058", "F -0.667 1.468 -1.324", "C 1.731 1.531 -2.842", "F -3.064 -0.652 0.317", "F -2.467 1.053 1.713", "O -0.901 -2.174 -0.028", "O 0.062 0.761 2.484", "O 0.316 -1.963 2.432", "H 0.021 -1.361 -0.986", "H 1.224 1.358 -3.804", "H 1.828 2.617 -2.685", "H 2.740 1.093 -2.896", "H -2.774 0.203 1.012", "H -1.727 -1.645 0.095", "H 0.596 1.036 1.721", "H -0.459 -2.161 0.857", "H -0.874 0.899 2.198", "H 1.262 -2.169 2.389", "H 0.271 -0.974 2.501"], "saddle 1": ["O -1.721 -0.683 -0.164", "Si -1.754 0.869 -0.663", "F -3.395 0.932 -0.938", "F -1.363 1.102 -2.229", "C -1.539 2.304 0.484", "F 1.636 -0.397 -2.123", "F 0.414 0.795 -0.532", "O 1.856 -2.895 -1.008", "O 1.506 0.383 1.868", "O 0.264 -2.019 1.098", "H -0.919 -1.102 0.245", "H -0.983 2.000 1.383", "H -0.962 3.103 -0.007", "H -2.513 2.713 0.793", "H 1.090 0.133 -1.433", "H 1.867 -2.031 -1.474", "H 0.991 0.851 2.542", "H 2.779 -3.060 -0.764", "H 1.115 0.666 1.009", "H 0.768 -1.281 1.505", "H 0.864 -2.383 0.406"], "intermediate 1": ["O -0.348 0.503 1.268", "Si 0.577 -0.814 0.759", "F 0.896 -0.933 -0.857", "F 2.027 0.168 0.901", "C 1.255 -2.103 1.920", "F -0.239 2.501 -2.138", "F -0.913 -1.663 0.462", "O -1.904 1.513 -0.730", "O -2.638 -0.983 -1.516", "O 2.224 2.361 -0.799", "H -1.403 1.196 0.065", "H 0.533 -2.898 2.153", "H 2.151 -2.565 1.474", "H 1.577 -1.630 2.862", "H -2.010 -1.347 -0.853", "H -2.244 0.673 -1.137", "H -2.288 -1.264 -2.376", "H -0.974 2.062 -1.543", "H 0.188 1.255 1.562", "H 2.169 1.582 -0.212", "H 1.363 2.385 -1.262"], "saddle 2": ["O -0.775 -1.222 -0.726", "Si -1.420 0.317 -0.177", "F -2.894 -0.256 0.404", "F -0.610 -0.043 1.300", "C -1.996 0.884 -1.901", "F -1.617 1.893 0.462", "F 0.592 1.144 -0.716", "O 1.559 0.553 2.767", "O 2.466 0.132 0.280", "O 1.568 -2.298 -0.147", "H 0.648 -1.941 -0.337", "H -2.853 1.572 -1.809", "H -2.325 0.037 -2.527", "H -1.205 1.413 -2.452", "H 1.516 0.664 -0.239", "H 1.574 1.477 3.062", "H 0.678 0.429 2.349", "H 2.325 0.311 1.250", "H -0.965 -1.379 -1.661", "H 1.478 -2.839 0.652", "H 2.256 -0.848 0.165"], "intermediate 2": ["O 0.827 1.479 -0.975", "Si -0.765 0.671 -1.078", "F -1.496 2.244 -1.178", "F -0.617 0.592 -2.801", "C -2.434 -0.267 -1.041", "F -0.854 0.804 0.756", "F 0.147 -0.831 -0.913", "O 0.942 -0.126 2.205", "O 2.682 0.924 0.731", "O 0.728 -2.447 1.095", "H 1.989 1.140 0.011", "H -3.278 0.403 -0.805", "H -2.434 -1.066 -0.281", "H -2.659 -0.743 -2.010", "H 1.765 0.266 1.682", "H -0.037 -2.973 1.377", "H 0.158 0.285 1.689", "H 3.290 0.282 0.332", "H 0.713 2.438 -1.010", "H 0.435 -1.967 0.282", "H 0.899 -1.107 1.932"], "saddle 3": ["O -1.360 -0.427 0.093", "Si -0.958 0.626 1.489", "F -0.816 -0.824 2.443", "F -0.458 1.511 2.901", "C -1.052 2.203 0.402", "F -2.614 0.746 1.992", "F 0.828 0.394 1.137", "O 1.839 -1.763 0.402", "O -0.278 -0.015 -2.228", "O 1.712 -1.623 -2.007", "H -0.711 -0.139 -1.315", "H -1.297 3.093 1.005", "H -1.836 2.112 -0.369", "H -0.105 2.416 -0.123", "H 0.018 0.908 -2.249", "H 1.423 -0.894 0.743", "H 2.763 -1.776 0.701", "H 0.929 -0.977 -2.164", "H -1.285 -1.364 0.320", "H 1.806 -1.729 -0.786", "H 1.451 -2.478 -2.388"], "intermediate 3": ["O 0.056 -0.449 1.709", "Si -1.420 -0.099 0.336", "F -0.201 -0.509 -0.828", "F -0.754 1.495 0.382", "C -2.793 0.257 -0.917", "F -2.345 0.258 1.721", "F -1.717 -1.766 0.561", "O 2.171 -1.764 -1.062", "O 1.692 2.392 -0.314", "O 2.559 0.102 0.980", "H 2.625 -0.582 0.275", "H -3.641 -0.436 -0.784", "H -2.447 0.158 -1.958", "H -3.188 1.279 -0.797", "H 1.806 2.352 -1.275", "H 1.251 -1.423 -1.005", "H 2.120 -2.681 -0.754", "H 0.768 2.097 -0.154", "H 0.059 -1.388 1.955", "H 1.000 -0.234 1.439", "H 2.398 0.943 0.490"], "saddle 4": ["O -0.202 0.072 1.402", "Si -1.416 -0.384 0.119", "F -0.507 0.468 -1.054", "F -2.295 -1.181 1.317", "C -2.254 1.496 0.769", "F -0.639 -1.825 -0.313", "F -2.671 -0.563 -0.974", "O 2.114 0.102 -1.833", "O 2.339 0.878 0.793", "O 1.857 -2.591 -1.155", "H -1.068 0.951 1.288", "H -3.254 1.187 1.099", "H -2.310 2.033 -0.187", "H -1.918 2.252 1.510", "H 2.395 0.670 -0.172", "H 2.389 -2.833 -0.382", "H 2.173 -0.868 -1.673", "H 2.448 1.840 0.852", "H 0.692 0.396 1.115", "H 0.971 -2.380 -0.794", "H 1.158 0.280 -1.727"], "the products' complex": ["O 0.219 0.074 1.538", "Si 1.836 0.365 1.738", "F 2.252 -1.221 1.290", "F 2.793 0.930 0.529", "C 0.695 0.221 -2.170", "F 2.563 0.124 3.190", "F 1.496 1.961 2.188", "O -2.545 -0.564 -0.985", "O -1.689 1.639 0.424", "O -0.841 -2.182 0.449", "H 0.821 -0.677 -1.549", "H 1.643 0.456 -2.675", "H 0.399 1.063 -1.530", "H -0.088 0.039 -2.922", "H -2.308 1.924 1.112", "H -0.243 -2.643 -0.158", "H -2.297 0.278 -0.527", "H -0.043 -0.812 1.184", "H -0.972 1.152 0.904", "H -1.462 -1.678 -0.136", "H -2.231 -0.451 -1.895"], "saddle 5": ["O -0.151 0.467 -1.562", "Si -1.164 1.081 -0.418", "F -2.463 0.202 -0.997", "F -1.867 2.504 -0.826", "C -1.817 0.447 1.444", "F -0.184 -1.434 0.932", "F 0.045 1.861 0.446", "O -0.155 -2.353 -1.623", "O 2.524 0.737 -1.201", "O 2.392 -0.843 1.015", "H -0.955 -0.404 0.990", "H -2.348 1.401 1.250", "H -1.268 0.642 2.374", "H -2.627 -0.283 1.571", "H 2.565 0.165 -0.391", "H 2.560 -0.359 1.838", "H -0.181 -1.414 -1.899", "H 3.013 0.249 -1.880", "H 0.819 0.642 -1.450", "H 1.426 -1.061 1.035", "H -0.163 -2.247 -0.648"]}, "notes_on_the_results": {"doubts": ["The structures' own method gives a barrier 31 kJ/mol higher, so ωB97M-V's own saddle may lie elsewhere."]}, "run_times": ["search by a learned potential (OrbMol-v2) plus a model of solvation, 2 runs (12 to 21 atoms): 333 to 1,257 s each on 16 vCPUs (AMD EPYC).", "convergence of saddles, with the descents to their ends, by B3LYP-D4 in C-PCM water, in PySCF, 7 runs (21 atoms): 359 to 1,170 s each on 8 vCPUs (AMD EPYC, Intel Xeon).", "relaxation of the lowest candidates by B3LYP-D4 in C-PCM water, in PySCF, 5 runs (21 atoms): 153 to 306 s each on 8 vCPUs (AMD EPYC, Intel Xeon).", "vibrations by B3LYP-D4 in C-PCM water, in PySCF, 10 runs (21 atoms): 295 to 467 s each on 16 vCPUs (AMD EPYC, Intel Xeon).", "search by a learned potential (OrbMol-v2) plus a model of solvation, 4 runs (2 to 9 atoms): 11 to 171 s each on 4 vCPUs (AMD EPYC).", "relaxation of the lowest candidates by B3LYP-D4 in C-PCM water, in PySCF, 5 runs (2 to 12 atoms): 12 to 105 s each on 4 vCPUs (AMD EPYC, Intel Xeon).", "vibrations by B3LYP-D4 in C-PCM water, in PySCF, 5 runs (2 to 12 atoms): 7 to 189 s each on 4 vCPUs (AMD EPYC).", "def2-TZVPD single points in PySCF, in four functionals in SMD water, and in ωB97M-V also in C-PCM and a vacuum, 15 runs (2 to 21 atoms): 11 to 542 s each on 4 vCPUs (AMD EPYC, Intel Xeon)."]}